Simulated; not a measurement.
{"formula": "BOF", "space_group": "Cm", "property": "refractive index and optical absorption", "method": {"name": "r²SCAN+rVV10 by independent particles, moved to HSE06's gap, without excitons, local fields, phonons or spin–orbit coupling", "program": "dft", "known_error": "In our tests on 54 crystals with direct gaps over 1.2 eV, it missed the refractive index measured below the gap by 3% on average, while Abbe numbers were about a quarter too high, and absorption near the edge was often only half the measured."}, "notes": ["Local fields would lower the index and the absorption most for light polarised perpendicular to its chains.", "The onsets share the error of HSE06's gap. In our tests on 19 crystals other than halides to which it gave over 6 eV, HSE06 missed the measured gap, mostly an edge of absorption, by 0.65 eV on average, and was usually too narrow.", "Coordinates of k are in the reciprocal axes of the conventional cell.", "The remaining notes are on the crystal's structure and ground state.", "The gap in r²SCAN+rVV10 is typically 20 to 30% too narrow, by our tests."], "structure": {"cell": {"a": 7.909, "b": 2.399, "c": 3.489, "beta": 95.72}, "sites": [["B", "2a", 0, 0, 0], ["O", "2a", 0.435, 0, 0.8631], ["F", "2a", 0.1293, 0, 0.2742]], "relaxed_in": "r²SCAN+rVV10", "starting_structure": "a calculated one from the Alexandria database"}, "values": {"refractive_index_at_long_wavelengths": 1.46, "electronic_permittivity": 2.13, "refractive_index_at_589_nm": 1.47, "refractive_index_at_589_nm_by_polarisation": {"at 42° from a": 1.38, "at 47° from c": 1.48, "along b": 1.54}, "birefringence_at_long_wavelengths": 0.155, "birefringence_at_589_nm": 0.161, "abbe_number": 89, "onset_of_direct_absorption_at_1_per_μm_eV": 9.0, "onset_above_band_gap_eV": 0.0, "onset_of_direct_absorption_at_10_per_μm_eV": 9.0, "direct_absorption_at_589_nm_per_μm": 0, "efficiency_of_an_ideal_solar_cell_0.5_μm_thick_by_direct_absorption_percent": 0.0}, "ground_state": {"method": "r²SCAN+rVV10", "program": "dft", "energy_above_hull_meV_per_atom": 81, "magnetic_order": "none"}, "notes_on_the_results": {"notes": ["Every transition is moved up by 1.11 eV, which makes the least direct gap 9.00 eV, as in HSE06. That is also its band gap.", "The transition across r²SCAN+rVV10's least direct gap, at the zone-boundary point k = (0.5, 0.5, 0), is allowed: its Kane energy 2|p|²/m is 4.39 eV, as a mean over polarisations.", "Some polarisation reaches 1 per μm at 9.00 eV, and at 9.39 eV all of them do, a spread of 0.39 eV. The first polarisation lies along b and the last at 31° from c, 90° apart.", "Up to 16 eV, the mean ε₂, smoothed by 0.1 eV, has peaks of 2.3 at 9.4 eV and 2.2 at 13.2 eV.", "The remaining notes are on the crystal's structure and ground state.", "The crystal lies 81 meV per atom above another structure of this formula, one from our own calculations in space group Pbca, whose strongest bonds, judged by their lengths, form layers."]}, "run_times": {"this_property": ["HSE06 single point with band energies (3 atoms, 162 k-points, bands at 7 k-points): 6 s on 16 vCPUs (AMD EPYC).", "r²SCAN+rVV10 single point with independent-particle optics (3 atoms, 540 k-points, 270-point k-mesh for the optics, 19 bands, k·p interpolation between the k-points): 17 s on 4 vCPUs (AMD EPYC).", "r²SCAN+rVV10 single point with independent-particle optics (3 atoms, 540 k-points, 1 k-point for the optics, 8 empty bands): 5 s on 4 vCPUs (AMD EPYC).", "Together these used 3.1 vCPU-minutes."]}}